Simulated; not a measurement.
{"material": "amorphous Al₂Hf₂O₇ on SiGe", "family": "amorphous insulators on silicon, germanium and other cubic channels", "design": {"channel": "SiGe", "host": "Al", "guest": "Hf", "share": 0.5, "nitrogen": 0}, "what": "one periodic stack of amorphous Al₂Hf₂O₇ and SiGe(001), with two interfaces", "formula": "Al24Hf24Ge44O100Si44", "method": "A stack is periodic, with two abrupt interfaces on SiGe(001), and has no native oxide, interlayer, hydrogen or fixed charge. The insulator has just enough extra anions to take the electrons of the faces' cut bonds. The channel is an unstrained, ordered cell of eight atoms, and not a random alloy. The insulator was melted and quenched between the faces by the learned potential PET-MAD, with every mass set to 25 u, under restraints that keep the channel whole, its back bonds free of anions, the anions apart and the film unpolarised. Then r²SCAN relaxed it for up to about eight steps at one k-point, with the channel's inner planes held, and lined up the two sides by the potentials at their atoms. The insulator's edges are medians over 6 cells of the glass alone, which PET-MAD quenched and r²SCAN relaxed. They are from PBE0 with 1/ε∞ of exact exchange, in one snapshot of PET-MAD's zero-point and 300 K vibrations. The channel's edges are HSE06's at r²SCAN's lattice, with the valence edge raised as spin–orbit coupling raises r²SCAN's. The code is our DFT code, but for the channel's lattice and spin–orbit shift and the glass's ε∞, which are VASP's.", "check_against_measurements": {"summary": "This method failed its check, against internal photoemission from one group on 12 channels and photoemission from seven groups on silicon. Between channels, a change in the insulator's conduction edge over the channel's valence edge was 0.68 eV off (root mean square), where 0.5 was allowed and predicting no change gives 0.70. A change of insulator was 0.69 eV off for electrons, against 0.64, and 0.87 for holes, against 0.92. Without silica, both were about twice as far off as predicting no change. Against internal photoemission, the conduction edges of insulators other than silica lay 0.5 eV too low on silicon, on average, and 0.5 eV too high on germanium. Barriers for holes were 0.7 eV too high on average, and Al₂O₃'s and HfO₂'s on silicon 0.9 to 2.3 eV too high. Nine of the alloy channels weren't compared, SiGe among them. The channel's gap, which the barrier for electrons subtracts, is unchecked, as are the density, the permittivity and the bonds.", "properties": {}}, "caveats": ["The potential feels no long-range field, and it sets where the ions near the interface end up, and so the interface's dipole. Melting eight pairs again in r²SCAN moved their mean barriers by up to 0.7 eV, and the standard errors leave that out.", "A stack has a gap if r²SCAN gives it over 0.3 eV at its one k-point. The others are averaged in, and the mean is unsound if they are the majority.", "By our own rule, a cell is partly crystallised if its cations' strongest Bragg peak is over half a perfect crystal's. Glassy ones have 0.15 to 0.4 of it, and some lie between.", "The hybrid's gaps of these glasses can miss those of real films by about 2 eV either way. Silica's is 9.9 eV against a measured 8.9 (Afanas'ev and Stesmans, 2000)."], "this_stack": {"electron_barrier_ev": 2.409, "hole_barrier_ev": 3.352, "r2scan_gap_at_one_k_point_ev": 1.136}, "mean_of_all_stacks": {"electron_barrier_ev": 2.212, "hole_barrier_ev": 3.549, "percent_with_a_gap": 90.0}, "partly_crystallised": false, "strongest_bragg_peak_of_the_cations": 0.243, "mean_atom_of_the_channel_faces": {"bonds_to_insulator_anions": 2.062, "bonds_to_insulator_cations": 0.062, "bonds_along_the_face": 0.0, "share_with_under_four_bonds": 0.0}, "largest_force_left_ev_angstrom": 0.035, "quench_ps": 14.1, "structure_from_learned_potential": {"lattice_angstrom": [[11.106, 0.0, 0.0], [0.0, 11.106, 0.0], [0.0, 0.0, 31.336]], "sites_fractional": [["Si", 0.0174, 0.0199, 0.4414], ["Ge", 0.2361, 0.2212, 0.4458], ["Si", 0.0078, 0.5168, 0.4492], ["Ge", 0.2273, 0.7363, 0.4438], ["Si", 0.5202, 0.0027, 0.4385], ["Ge", 0.7174, 0.2255, 0.4383], ["Si", 0.5151, 0.5301, 0.4508], ["Ge", 0.7288, 0.7445, 0.441], ["Si", 0.1201, 0.377, 0.405], ["Ge", 0.3794, 0.1193, 0.3986], ["Si", 0.1162, 0.877, 0.3984], ["Ge", 0.378, 0.6224, 0.4016], ["Si", 0.6065, 0.3808, 0.4021], ["Ge", 0.8779, 0.1266, 0.398], ["Si", 0.6232, 0.8758, 0.393], ["Ge", 0.8814, 0.626, 0.4012], ["Si", 0.0042, 0.2545, 0.3562], ["Ge", 0.2473, 0.998, 0.3547], ["Si", 0.0003, 0.749, 0.3547], ["Ge", 0.2454, 0.4978, 0.3573], ["Si", 0.4988, 0.2515, 0.3552], ["Ge", 0.752, 0.0023, 0.3529], ["Si", 0.498, 0.7468, 0.3541], ["Ge", 0.7451, 0.4992, 0.3575], ["Si", 0.1223, 0.125, 0.3101], ["Ge", 0.3778, 0.375, 0.3101], ["Si", 0.1223, 0.625, 0.3101], ["Ge", 0.3778, 0.875, 0.3101], ["Si", 0.6223, 0.125, 0.3101], ["Ge", 0.8778, 0.375, 0.3101], ["Si", 0.6223, 0.625, 0.3101], ["Ge", 0.8778, 0.875, 0.3101], ["Si", 0.0027, 0.0, 0.2658], ["Ge", 0.2472, 0.25, 0.2658], ["Si", 0.0027, 0.5, 0.2658], ["Ge", 0.2472, 0.75, 0.2658], ["Si", 0.5027, 0.0, 0.2658], ["Ge", 0.7472, 0.25, 0.2658], ["Si", 0.5027, 0.5, 0.2658], ["Ge", 0.7472, 0.75, 0.2658], ["Si", 0.1223, 0.375, 0.2215], ["Ge", 0.3778, 0.125, 0.2215], ["Si", 0.1223, 0.875, 0.2215], ["Ge", 0.3778, 0.625, 0.2215], ["Si", 0.6223, 0.375, 0.2215], ["Ge", 0.8778, 0.125, 0.2215], ["Si", 0.6223, 0.875, 0.2215], ["Ge", 0.8778, 0.625, 0.2215], ["Si", 0.0027, 0.25, 0.1772], ["Ge", 0.2472, 0.0, 0.1772], ["Si", 0.0027, 0.75, 0.1772], ["Ge", 0.2472, 0.5, 0.1772], ["Si", 0.5027, 0.25, 0.1772], ["Ge", 0.7472, 0.0, 0.1772], ["Si", 0.5027, 0.75, 0.1772], ["Ge", 0.7472, 0.5, 0.1772], ["Si", 0.1223, 0.125, 0.1329], ["Ge", 0.3778, 0.375, 0.1329], ["Si", 0.1223, 0.625, 0.1329], ["Ge", 0.3778, 0.875, 0.1329], ["Si", 0.6223, 0.125, 0.1329], ["Ge", 0.8778, 0.375, 0.1329], ["Si", 0.6223, 0.625, 0.1329], ["Ge", 0.8778, 0.875, 0.1329], ["Si", 0.9995, 0.0043, 0.09], ["Ge", 0.2501, 0.2536, 0.0866], ["Si", 0.0049, 0.498, 0.0872], ["Ge", 0.2527, 0.7504, 0.0883], ["Si", 0.4975, 0.0022, 0.0865], ["Ge", 0.7517, 0.2509, 0.0897], ["Si", 0.5023, 0.5014, 0.0881], ["Ge", 0.7489, 0.7481, 0.0867], ["Si", 0.1121, 0.3643, 0.0424], ["Ge", 0.3863, 0.1362, 0.038], ["Si", 0.1236, 0.8843, 0.0485], ["Ge", 0.3862, 0.6295, 0.0423], ["Si", 0.6309, 0.377, 0.0462], ["Ge", 0.892, 0.141, 0.0445], ["Si", 0.6095, 0.8649, 0.0437], ["Ge", 0.8908, 0.6322, 0.0408], ["Si", 0.9944, 0.2296, 0.9811], ["Ge", 0.2169, 0.0328, 0.0019], ["Si", 0.0452, 0.7397, 0.001], ["Ge", 0.2342, 0.5127, 0.0045], ["Si", 0.5493, 0.2385, 0.9975], ["Ge", 0.7411, 0.0097, 0.0131], ["Si", 0.5243, 0.7243, 0.9919], ["Ge", 0.7404, 0.5165, 0.9993], ["Hf", 0.7127, 0.172, 0.8377], ["O", 0.9094, 0.1723, 0.9396], ["O", 0.6278, 0.6232, 0.9822], ["Hf", 0.0238, 0.1475, 0.8818], ["Hf", 0.1856, 0.7051, 0.6836], ["Al", 0.2567, 0.0216, 0.688], ["O", 0.7521, 0.2978, 0.7935], ["Hf", 0.4427, 0.1697, 0.7739], ["Al", 0.8965, 0.8828, 0.9292], ["O", 0.6312, 0.6733, 0.6442], ["O", 0.5472, 0.1958, 0.8215], ["Al", 0.0155, 0.0334, 0.6352], ["O", 0.1979, 0.5515, 0.7189], ["O", 0.8398, 0.7966, 0.8886], ["Hf", 0.7721, 0.5567, 0.6606], ["O", 0.636, 0.432, 0.6509], ["Hf", 0.8545, 0.4698, 0.5495], ["O", 0.0378, 0.8799, 0.6569], ["Al", 0.1019, 0.3936, 0.8444], ["O", 0.3478, 0.5828, 0.7861], ["Hf", 0.9251, 0.0423, 0.7788], ["O", 0.4951, 0.7262, 0.5381], ["Al", 0.7569, 0.0866, 0.6768], ["Hf", 0.2672, 0.2715, 0.6492], ["O", 0.3829, 0.0975, 0.6691], ["Al", 0.3953, 0.8502, 0.5185], ["Al", 0.2865, 0.1658, 0.8637], ["O", 0.1565, 0.2402, 0.8415], ["O", 0.9256, 0.467, 0.4863], ["O", 0.2081, 0.2985, 0.7111], ["O", 0.9933, 0.9769, 0.9011], ["Hf", 0.0206, 0.5305, 0.7489], ["O", 0.7296, 0.9977, 0.8027], ["O", 0.5303, 0.3225, 0.9561], ["O", 0.0776, 0.3898, 0.7882], ["Al", 0.6804, 0.8303, 0.6284], ["O", 0.8668, 0.5024, 0.6119], ["O", 0.2478, 0.0739, 0.7419], ["Al", 0.4183, 0.5746, 0.5453], ["Hf", 0.9391, 0.679, 0.8433], ["O", 0.615, 0.7116, 0.8807], ["O", 0.09, 0.7615, 0.8667], ["O", 0.4124, 0.6215, 0.8672], ["O", 0.3438, 0.0794, 0.8233], ["O", 0.7847, 0.9329, 0.6543], ["O", 0.3828, 0.4014, 0.6692], ["Al", 0.5259, 0.0458, 0.6543], ["O", 0.2121, 0.4954, 0.8633], ["O", 0.547, 0.9114, 0.6286], ["Hf", 0.2418, 0.678, 0.8333], ["O", 0.6198, 0.6315, 0.4567], ["O", 0.0399, 0.5341, 0.5532], ["O", 0.7636, 0.2799, 0.4876], ["O", 0.7408, 0.8057, 0.4947], ["Hf", 0.1622, 0.8916, 0.9087], ["O", 0.612, 0.0365, 0.7024], ["Hf", 0.646, 0.9194, 0.7495], ["Al", 0.1499, 0.523, 0.5935], ["O", 0.2482, 0.9267, 0.9621], ["Al", 0.7551, 0.1139, 0.9314], ["O", 0.2583, 0.771, 0.4998], ["Hf", 0.6837, 0.3599, 0.7409], ["Hf", 0.9778, 0.7733, 0.6068], ["O", 0.4731, 0.778, 0.9486], ["O", 0.1123, 0.6196, 0.4681], ["O", 0.3382, 0.6684, 0.6532], ["O", 0.1708, 0.3846, 0.6168], ["O", 0.3038, 0.8099, 0.8817], ["O", 0.0118, 0.764, 0.5433], ["Al", 0.7147, 0.2058, 0.5327], ["O", 0.8801, 0.5728, 0.7882], ["O", 0.5567, 0.453, 0.8845], ["O", 0.9021, 0.1338, 0.836], ["O", 0.6093, 0.5724, 0.7994], ["O", 0.4592, 0.9132, 0.4723], ["O", 0.2737, 0.8439, 0.7976], ["Hf", 0.9002, 0.8379, 0.7022], ["O", 0.0994, 0.049, 0.7998], ["O", 0.4501, 0.5043, 0.4956], ["O", 0.0909, 0.6329, 0.8021], ["O", 0.7277, 0.5809, 0.5391], ["O", 0.2303, 0.872, 0.7081], ["O", 0.7138, 0.247, 0.8983], ["Al", 0.458, 0.7712, 0.8926], ["O", 0.7767, 0.066, 0.5389], ["O", 0.7942, 0.9659, 0.9603], ["O", 0.4797, 0.4934, 0.5892], ["O", 0.3581, 0.2791, 0.8897], ["Al", 0.9199, 0.4307, 0.9199], ["O", 0.6255, 0.1637, 0.6353], ["O", 0.1157, 0.1453, 0.9757], ["O", 0.5431, 0.7773, 0.7649], ["O", 0.7472, 0.8103, 0.5753], ["Hf", 0.863, 0.9209, 0.5334], ["O", 0.0145, 0.8958, 0.753], ["O", 0.8548, 0.7204, 0.6494], ["O", 0.1372, 0.6346, 0.9866], ["O", 0.1933, 0.0656, 0.8913], ["Al", 0.5679, 0.5834, 0.8539], ["O", 0.7556, 0.7685, 0.7314], ["Al", 0.641, 0.3711, 0.9205], ["Hf", 0.5794, 0.315, 0.6044], ["Al", 0.4864, 0.6343, 0.7664], ["Al", 0.4023, 0.9325, 0.8141], ["O", 0.3011, 0.2331, 0.4973], ["Al", 0.174, 0.9331, 0.7643], ["Hf", 0.1535, 0.218, 0.7716], ["O", 0.7187, 0.0262, 0.8856], ["O", 0.7411, 0.3261, 0.5703], ["Hf", 0.4795, 0.563, 0.652], ["O", 0.4772, 0.5539, 0.7185], ["O", 0.5062, 0.888, 0.8537], ["Hf", 0.3913, 0.1543, 0.5435], ["O", 0.1196, 0.1131, 0.4577], ["O", 0.3909, 0.2433, 0.5989], ["O", 0.0102, 0.6843, 0.7118], ["O", 0.614, 0.1045, 0.4566], ["O", 0.5587, 0.2106, 0.5436], ["Al", 0.1256, 0.6579, 0.5258], ["O", 0.7637, 0.2395, 0.704], ["O", 0.3683, 0.9818, 0.5477], ["Hf", 0.3614, 0.4493, 0.8985], ["O", 0.9148, 0.1405, 0.658], ["O", 0.6548, 0.1346, 0.9799], ["O", 0.9422, 0.415, 0.7048], ["O", 0.3028, 0.4771, 0.9551], ["O", 0.8231, 0.0012, 0.7268], ["O", 0.9943, 0.3358, 0.8822], ["O", 0.7666, 0.4468, 0.9447], ["O", 0.9278, 0.5544, 0.8858], ["O", 0.9695, 0.9591, 0.5867], ["O", 0.1585, 0.0956, 0.6499], ["O", 0.4856, 0.9929, 0.7702], ["O", 0.3168, 0.3037, 0.7821], ["O", 0.0125, 0.8098, 0.9566], ["O", 0.9887, 0.3714, 0.9668], ["Hf", 0.3352, 0.4337, 0.7338], ["Al", 0.6629, 0.7217, 0.5362], ["Hf", 0.6963, 0.8617, 0.8557], ["O", 0.7812, 0.7576, 0.8129], ["Al", 0.7445, 0.6443, 0.7708], ["O", 0.7294, 0.5321, 0.7257], ["O", 0.1094, 0.6572, 0.6252], ["O", 0.2581, 0.5917, 0.5558], ["Al", 0.9231, 0.2592, 0.6985], ["O", 0.9514, 0.9529, 0.4799], ["O", 0.5133, 0.3107, 0.7397], ["O", 0.9875, 0.1822, 0.7432]]}, "structure_after_r2scan": {"lattice_angstrom": [[11.106, 0.0, 0.0], [0.0, 11.106, 0.0], [0.0, 0.0, 31.336]], "sites_fractional": [["Si", 0.0169, 0.0127, 0.441], ["Ge", 0.2313, 0.217, 0.446], ["Si", 0.0053, 0.5128, 0.445], ["Ge", 0.2275, 0.7311, 0.4439], ["Si", 0.5304, 0.0096, 0.4422], ["Ge", 0.7297, 0.235, 0.4406], ["Si", 0.5084, 0.5266, 0.449], ["Ge", 0.7241, 0.7363, 0.4394], ["Si", 0.1209, 0.3721, 0.4041], ["Ge", 0.3814, 0.1186, 0.401], ["Si", 0.1177, 0.8718, 0.3986], ["Ge", 0.3742, 0.6213, 0.4002], ["Si", 0.6098, 0.3796, 0.4032], ["Ge", 0.8791, 0.1257, 0.3988], ["Si", 0.6216, 0.8766, 0.3949], ["Ge", 0.8796, 0.6265, 0.3993], ["Si", 0.0034, 0.2522, 0.3555], ["Ge", 0.249, 0.997, 0.3553], ["Si", 0.0, 0.7497, 0.3537], ["Ge", 0.244, 0.4952, 0.3561], ["Si", 0.4994, 0.2504, 0.3559], ["Ge", 0.7506, 0.0014, 0.3534], ["Si", 0.4974, 0.7481, 0.3541], ["Ge", 0.7436, 0.4977, 0.3566], ["Si", 0.1223, 0.125, 0.3101], ["Ge", 0.3778, 0.375, 0.3101], ["Si", 0.1223, 0.625, 0.3101], ["Ge", 0.3778, 0.875, 0.3101], ["Si", 0.6223, 0.125, 0.3101], ["Ge", 0.8778, 0.375, 0.3101], ["Si", 0.6223, 0.625, 0.3101], ["Ge", 0.8778, 0.875, 0.3101], ["Si", 0.0027, 0.0, 0.2658], ["Ge", 0.2472, 0.25, 0.2658], ["Si", 0.0027, 0.5, 0.2658], ["Ge", 0.2472, 0.75, 0.2658], ["Si", 0.5027, 0.0, 0.2658], ["Ge", 0.7472, 0.25, 0.2658], ["Si", 0.5027, 0.5, 0.2658], ["Ge", 0.7472, 0.75, 0.2658], ["Si", 0.1223, 0.375, 0.2215], ["Ge", 0.3778, 0.125, 0.2215], ["Si", 0.1223, 0.875, 0.2215], ["Ge", 0.3778, 0.625, 0.2215], ["Si", 0.6223, 0.375, 0.2215], ["Ge", 0.8778, 0.125, 0.2215], ["Si", 0.6223, 0.875, 0.2215], ["Ge", 0.8778, 0.625, 0.2215], ["Si", 0.0027, 0.25, 0.1772], ["Ge", 0.2472, 0.0, 0.1772], ["Si", 0.0027, 0.75, 0.1772], ["Ge", 0.2472, 0.5, 0.1772], ["Si", 0.5027, 0.25, 0.1772], ["Ge", 0.7472, 0.0, 0.1772], ["Si", 0.5027, 0.75, 0.1772], ["Ge", 0.7472, 0.5, 0.1772], ["Si", 0.1223, 0.125, 0.1329], ["Ge", 0.3778, 0.375, 0.1329], ["Si", 0.1223, 0.625, 0.1329], ["Ge", 0.3778, 0.875, 0.1329], ["Si", 0.6223, 0.125, 0.1329], ["Ge", 0.8778, 0.375, 0.1329], ["Si", 0.6223, 0.625, 0.1329], ["Ge", 0.8778, 0.875, 0.1329], ["Si", 0.999, 0.0033, 0.0901], ["Ge", 0.2504, 0.2521, 0.0865], ["Si", 0.0047, 0.4963, 0.0871], ["Ge", 0.2524, 0.7494, 0.0882], ["Si", 0.4965, 0.9996, 0.0864], ["Ge", 0.7522, 0.2496, 0.0896], ["Si", 0.5011, 0.5006, 0.0881], ["Ge", 0.7475, 0.7468, 0.0866], ["Si", 0.1078, 0.3572, 0.0423], ["Ge", 0.3815, 0.1288, 0.0371], ["Si", 0.1184, 0.8782, 0.0485], ["Ge", 0.3802, 0.6231, 0.0413], ["Si", 0.6256, 0.371, 0.0463], ["Ge", 0.8879, 0.1355, 0.0435], ["Si", 0.6037, 0.8586, 0.0431], ["Ge", 0.8837, 0.6247, 0.04], ["Si", 0.9911, 0.2223, 0.9822], ["Ge", 0.2113, 0.0225, 0.0013], ["Si", 0.038, 0.7323, 0.0014], ["Ge", 0.2279, 0.5049, 0.0041], ["Si", 0.5442, 0.2313, 0.9976], ["Ge", 0.7363, 0.002, 0.0142], ["Si", 0.5174, 0.7188, 0.9917], ["Ge", 0.7309, 0.5087, 0.9989], ["Hf", 0.7018, 0.1549, 0.8388], ["O", 0.905, 0.1606, 0.9402], ["O", 0.6217, 0.6182, 0.9821], ["Hf", 0.0106, 0.1327, 0.8809], ["Hf", 0.1604, 0.6815, 0.6805], ["Al", 0.24, 0.9939, 0.6855], ["O", 0.7267, 0.2616, 0.7867], ["Hf", 0.4413, 0.1769, 0.7836], ["Al", 0.8828, 0.8694, 0.929], ["O", 0.6172, 0.6449, 0.6422], ["O", 0.5327, 0.1999, 0.834], ["Al", 0.0015, 0.0041, 0.6338], ["O", 0.175, 0.5292, 0.7173], ["O", 0.8228, 0.7812, 0.8895], ["Hf", 0.762, 0.5246, 0.658], ["O", 0.6195, 0.4024, 0.6531], ["Hf", 0.8376, 0.4364, 0.5423], ["O", 0.0163, 0.8496, 0.6559], ["Al", 0.0903, 0.3746, 0.8423], ["O", 0.3271, 0.5701, 0.7846], ["Hf", 0.9076, 0.0286, 0.7771], ["O", 0.492, 0.7113, 0.538], ["Al", 0.7387, 0.0581, 0.6722], ["Hf", 0.2562, 0.2488, 0.6494], ["O", 0.3668, 0.066, 0.665], ["Al", 0.4007, 0.8444, 0.5197], ["Al", 0.2716, 0.1457, 0.8627], ["O", 0.1425, 0.2209, 0.8397], ["O", 0.9179, 0.4639, 0.4809], ["O", 0.1978, 0.2779, 0.7109], ["O", 0.9764, 0.9624, 0.8994], ["Hf", 0.0003, 0.5097, 0.7492], ["O", 0.7153, 0.983, 0.8032], ["O", 0.5218, 0.3101, 0.9551], ["O", 0.0616, 0.3691, 0.7862], ["Al", 0.6668, 0.7989, 0.6263], ["O", 0.8442, 0.4865, 0.6052], ["O", 0.2199, 0.0479, 0.7381], ["Al", 0.4049, 0.5616, 0.5438], ["Hf", 0.9213, 0.6624, 0.8431], ["O", 0.5977, 0.699, 0.8804], ["O", 0.0718, 0.7472, 0.8649], ["O", 0.3961, 0.6074, 0.8655], ["O", 0.3305, 0.0633, 0.8208], ["O", 0.7716, 0.9027, 0.6519], ["O", 0.3691, 0.3827, 0.6694], ["Al", 0.5079, 0.0135, 0.6485], ["O", 0.1976, 0.4792, 0.8616], ["O", 0.5357, 0.8817, 0.6216], ["Hf", 0.2234, 0.6632, 0.8328], ["O", 0.6111, 0.6298, 0.457], ["O", 0.0274, 0.4934, 0.5509], ["O", 0.7692, 0.2777, 0.4938], ["O", 0.7395, 0.7883, 0.4944], ["Hf", 0.146, 0.8761, 0.9085], ["O", 0.5953, 0.998, 0.6959], ["Hf", 0.6284, 0.9091, 0.7485], ["Al", 0.1345, 0.4973, 0.5928], ["O", 0.2361, 0.916, 0.9608], ["Al", 0.75, 0.1038, 0.9321], ["O", 0.2744, 0.7696, 0.4957], ["Hf", 0.6714, 0.3385, 0.7341], ["Hf", 0.9463, 0.7457, 0.6048], ["O", 0.4639, 0.7698, 0.948], ["O", 0.1098, 0.6107, 0.4675], ["O", 0.3134, 0.6407, 0.6501], ["O", 0.1587, 0.3608, 0.6174], ["O", 0.285, 0.7887, 0.883], ["O", 0.9952, 0.732, 0.5422], ["Al", 0.7006, 0.1826, 0.5319], ["O", 0.8604, 0.5505, 0.7891], ["O", 0.5444, 0.4405, 0.883], ["O", 0.8892, 0.1233, 0.8345], ["O", 0.5865, 0.5743, 0.7974], ["O", 0.4793, 0.9313, 0.4813], ["O", 0.2566, 0.83, 0.7964], ["Hf", 0.8785, 0.814, 0.7023], ["O", 0.08, 0.0298, 0.7988], ["O", 0.4403, 0.4975, 0.4933], ["O", 0.0716, 0.613, 0.8012], ["O", 0.7144, 0.5514, 0.533], ["O", 0.2123, 0.844, 0.7055], ["O", 0.7126, 0.2376, 0.8983], ["Al", 0.4416, 0.7602, 0.8919], ["O", 0.7652, 0.0434, 0.5371], ["O", 0.7868, 0.9567, 0.9612], ["O", 0.465, 0.4765, 0.5876], ["O", 0.3349, 0.2642, 0.8894], ["Al", 0.9079, 0.4146, 0.9192], ["O", 0.6097, 0.1336, 0.632], ["O", 0.1123, 0.1369, 0.9761], ["O", 0.4937, 0.7878, 0.7694], ["O", 0.7492, 0.7746, 0.5753], ["Hf", 0.8578, 0.902, 0.5305], ["O", 0.9939, 0.8776, 0.7518], ["O", 0.837, 0.6901, 0.6527], ["O", 0.1332, 0.6302, 0.9873], ["O", 0.1781, 0.0485, 0.8905], ["Al", 0.5504, 0.5725, 0.8527], ["O", 0.7256, 0.7516, 0.733], ["Al", 0.6311, 0.3595, 0.9192], ["Hf", 0.5662, 0.2909, 0.604], ["Al", 0.4616, 0.6331, 0.7651], ["Al", 0.3988, 0.9113, 0.8058], ["O", 0.2916, 0.2252, 0.4983], ["Al", 0.1528, 0.9129, 0.7629], ["Hf", 0.1413, 0.1952, 0.7695], ["O", 0.7068, 0.0136, 0.8868], ["O", 0.726, 0.2982, 0.572], ["Hf", 0.4606, 0.5438, 0.6505], ["O", 0.4561, 0.5515, 0.7171], ["O", 0.4891, 0.8759, 0.8521], ["Hf", 0.3774, 0.1368, 0.5433], ["O", 0.1167, 0.1072, 0.458], ["O", 0.3802, 0.2249, 0.5989], ["O", 0.9891, 0.6629, 0.7132], ["O", 0.6275, 0.1124, 0.4581], ["O", 0.5449, 0.1898, 0.5417], ["Al", 0.1004, 0.6209, 0.5256], ["O", 0.7441, 0.2081, 0.6995], ["O", 0.3531, 0.9663, 0.5511], ["Hf", 0.3471, 0.4342, 0.8971], ["O", 0.8988, 0.111, 0.6556], ["O", 0.6513, 0.1293, 0.981], ["O", 0.9089, 0.3924, 0.7011], ["O", 0.2932, 0.4695, 0.9537], ["O", 0.8024, 0.9804, 0.7256], ["O", 0.9834, 0.3217, 0.881], ["O", 0.755, 0.4358, 0.945], ["O", 0.9104, 0.5393, 0.8856], ["O", 0.9575, 0.9317, 0.5852], ["O", 0.1414, 0.0704, 0.6483], ["O", 0.4856, 0.0076, 0.7696], ["O", 0.2998, 0.2929, 0.7827], ["O", 0.0016, 0.799, 0.9564], ["O", 0.9809, 0.3619, 0.9656], ["Hf", 0.3193, 0.4211, 0.7333], ["Al", 0.6587, 0.6963, 0.5333], ["Hf", 0.6815, 0.8477, 0.8559], ["O", 0.7653, 0.7409, 0.8131], ["Al", 0.7282, 0.6239, 0.7704], ["O", 0.7133, 0.5141, 0.7254], ["O", 0.0812, 0.6284, 0.6232], ["O", 0.2407, 0.5727, 0.5539], ["Al", 0.9029, 0.2327, 0.695], ["O", 0.9518, 0.9442, 0.4798], ["O", 0.4985, 0.3061, 0.7412], ["O", 0.9717, 0.1655, 0.7408]]}, "definitions": "The barrier for holes is the channel's valence edge less the insulator's, and that for electrons is the insulator's conduction edge less the channel's. By our own rule, the glass's valence edge passes over one filled level for every 20 anions, which in oxides usually puts it 0.2 to 0.7 eV under the highest, and with nitrogen can put it further. Its conduction edge passes over up to as many empty levels that are spread over fewer than ten atoms.", "run_times": ["r²SCAN and HSE06 on the channel's crystal in our DFT code (8 atoms): 40 s on 16 vCPUs (AMD EPYC).", "melt, quench and vibrations of the glass with PET-MAD, 6 runs (110 atoms): 1,183 to 3,055 s each on 4 vCPUs (AMD EPYC, Intel Xeon).", "r²SCAN relaxation of the glass in our DFT code, 6 runs (110 atoms): 103 to 421 s each on 16 vCPUs (AMD EPYC, Intel Xeon).", "levels of the glass in our DFT code, once with HSE06 and twice with dielectric-dependent PBE0, 6 runs (110 atoms): 289 to 497 s each on 16 vCPUs (AMD EPYC).", "melt and quench of the insulator on the channel with PET-MAD, 10 runs (236 atoms): 584 to 1,478 s each on 16 vCPUs (AMD EPYC, Intel Xeon).", "r²SCAN relaxation of the stack in our DFT code, 10 runs (236 atoms): 184 to 511 s each on 16 vCPUs (AMD EPYC, Intel Xeon)."]}